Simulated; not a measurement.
{"formula": "Ba3SrGa3", "space_group": "P6_3/mmc", "property": "relaxed structure and formation energy", "method": {"name": "r²SCAN", "program": "dft", "known_error": "On alloys and other crystals with few anions or none in our tests, it missed measured formation enthalpies by 0.05 eV per atom and volumes by 1.5% on average. Its competing phases and elements may have used any of our builds. Put on one zero, their energies agreed within 0.13 meV per atom in nine of ten, but about one magnetic run in fifty ended in another state."}, "notes": ["A learned potential took the relaxation's first steps, and DFT finished it. No distortion of lower symmetry was looked for, except any that an order of spins or orbitals brings, so the crystal may be unstable against one.", "The hull is built from a list of measured and predicted phases of these elements, in the same method. Most of those were relaxed by a learned potential and then loosely by DFT, which in a few left the potential's cell as it was.", "The states at the Fermi level are averaged over about 0.1 eV.", "A label such as Ba1 counts that element's sites, in the structure's order.", "The formation energy is relative to bcc Ba, fcc Sr (ferromagnetic in r²SCAN, unlike the real metal; the moments lower that metal by about 8 meV per Sr atom) and α-Ga.", "Our list of phases has no other structure of this formula, so none was compared."], "structure": {"cell": {"a": 5.827, "c": 16.527}, "sites": [["Ba", "2b", 0, 0, 0.25], ["Ba", "4f", "1/3", "2/3", 0.6129], ["Sr", "2a", 0, 0, 0], ["Ga", "2c", "1/3", "2/3", 0.25], ["Ga", "4f", "1/3", "2/3", 0.0992]], "relaxed_in": "r²SCAN", "before_relaxation": {"source": "a calculated one from the Alexandria database", "space_group": "P6_3/mmc", "cell": {"a": 5.857, "c": 16.657}, "sites": [["Ba", "2b", 0, 0, 0.25], ["Ba", "4f", "1/3", "2/3", 0.6137], ["Sr", "2a", 0, 0, 0], ["Ga", "2c", "1/3", "2/3", 0.25], ["Ga", "4f", "1/3", "2/3", 0.0967]]}}, "values": {"formation_energy_eV_per_atom": -0.418, "energy_above_hull_meV_per_atom": 17, "cohesive_energy_eV_per_atom": 2.76, "band_gap_eV": 0.0, "states_at_fermi_level_per_eV_per_atom": 0.55, "unenhanced_sommerfeld_coefficient_mJ_per_K2_per_mol_of_atoms": 1.3, "density_g_per_cm3": 4.84, "volume_Å3_per_atom": 34.71, "magnetic_order": "none", "dimensions_of_bonding": 3, "is_polar": false, "nearest_neighbours_Å": {"Ga–Ga": 2.49, "Ba–Ga": 3.36, "Sr–Ga": 3.74}, "neighbours": {"Ba1": "3 Ga at 3.36 Å, 6 Ba at 4.06 Å and 2 Sr at 4.13 Å", "Ba2": "7 Ga (3 at 3.37, 1 at 3.51 and 3 at 4.06 Å), 3 Sr at 3.85 Å and 3 Ba at 4.06 Å", "Sr": "6 Ga at 3.74 Å and 8 Ba (6 at 3.85 and 2 at 4.13 Å)", "Ga1": "2 Ga at 2.49 Å (180° apart) and 9 Ba (3 at 3.36 and 6 at 4.06 Å)", "Ga2": "1 Ga at 2.49 Å, 4 Ba (3 at 3.37 and 1 at 3.51 Å) and 3 Sr at 3.74 Å"}, "lowest_mixture_of_other_formulas": [{"formula": "Ba8Ga7", "space_group": "P2_13", "share_of_atoms": 0.671, "formation_energy_eV_per_atom": -0.468, "structure_is_from": "the Materials Project"}, {"formula": "Sr8Ga7", "space_group": "P2_13", "share_of_atoms": 0.247, "formation_energy_eV_per_atom": -0.481, "structure_is_from": "the Materials Project"}, {"formula": "Ba13Sr2", "space_group": "P-1", "share_of_atoms": 0.082, "formation_energy_eV_per_atom": -0.022, "structure_is_from": "Alexandria"}], "energy_above_that_mixture_meV_per_atom": 17}, "notes_on_the_results": {"notes": ["The relaxed crystal is itself among the listed phases, one from Alexandria.", "No moments survive from a start with parallel spins."]}, "run_times": {"relaxation_and_ground_state": ["The learned potential PET-MAD, first guess at the structure, which DFT may not use (14 atoms): 15 s on 4 vCPUs (AMD EPYC).", "r²SCAN single point, 4 runs (14 atoms): from 13 s (108 k-points, light settings) to 31 s (32 k-points, spin-polarised) on 4 vCPUs (AMD EPYC), summing to 91 s.", "r²SCAN relaxation (14 atoms, 147 k-points, 5 steps): 11 s on 16 vCPUs (AMD EPYC).", "r²SCAN single point with band energies (14 atoms, 147 k-points, bands at 63 k-points): 15 s on 16 vCPUs (AMD EPYC).", "Together these used 14 vCPU-minutes."]}}